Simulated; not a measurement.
{"formula": "CuMnRuO6", "space_group": "C2/c", "property": "electric field gradients and quadrupole couplings", "method": {"name": "r²SCAN+U (U = 3 eV on Cu and 1.7 eV on Mn)", "program": "dft", "known_error": "In our tests on 74 crystals, none a known magnet or with a U, 83 quadrupole couplings lay typically 10% from the measured ones, but small ones can be far off, and in four salts with nearly degenerate d orbitals Fe's Mössbauer splittings were mostly 1.6 to 3 times too large."}, "notes": ["The gradients are for atoms at rest. Vzz is the tensor's principal value of largest size. A coupling is the size of eQVzz/h, for the isotope's tabulated quadrupole moment Q (Stone, IAEA, INDC(NDS)-0833, 2021). A site's number counts its element's sites in the structure's order.", "The gradients are those of the magnetic state, whose order, uneven filling of the orbitals or slight distortion can give a site a gradient or an asymmetry that the structure's symmetry forbids. Where it makes a site's atoms differ, the largest is given. An NQR line leaves out the hyperfine field of that order, which would split it.", "The remaining notes are on the crystal's structure and ground state.", "r²SCAN+U can choose the wrong magnetic order, or give one to a crystal that really has none.", "With a U, an order of the d orbitals can distort a crystal far more than it really does."], "caution": "Some of these results are doubtful; see the notes after them.", "values": {"sites": {"Cu": {"Vzz_1e21_V_per_m2": -18.2, "asymmetry": 0.29, "Vzz_axis": "at 89° to its shortest bond (to O)", "isotope": "63Cu", "quadrupole_coupling_size_MHz": 96.8, "highest_NQR_line_MHz": 49.1}, "Mn": {"Vzz_1e21_V_per_m2": 0.47, "asymmetry": 0.91, "isotope": "55Mn", "quadrupole_coupling_size_MHz": 3.76, "highest_NQR_line_MHz": 1.01}, "Ru": {"Vzz_1e21_V_per_m2": -4.04, "asymmetry": 0.43, "isotope": "101Ru", "quadrupole_coupling_size_MHz": 44.9, "highest_NQR_line_MHz": 13.0}, "O1": {"Vzz_1e21_V_per_m2": -5.64, "asymmetry": 0.46, "isotope": "17O", "quadrupole_coupling_size_MHz": 3.49, "highest_NQR_line_MHz": 1.01}, "O2": {"Vzz_1e21_V_per_m2": -7.38, "asymmetry": 0.38, "isotope": "17O", "quadrupole_coupling_size_MHz": 4.57, "highest_NQR_line_MHz": 1.33}, "O3": {"Vzz_1e21_V_per_m2": -3.81, "asymmetry": 0.32, "isotope": "17O", "quadrupole_coupling_size_MHz": 2.36, "highest_NQR_line_MHz": 0.694}}}, "structure": {"cell": {"a": 4.84, "b": 8.704, "c": 8.725, "beta": 90.97}, "sites": [["Cu", "4a", 0, 0, 0], ["Mn", "4e", 0, 0.3563, 0.25], ["Ru", "4e", 0, 0.6828, 0.25], ["O", "8f", 0.1532, 0.4839, 0.8684], ["O", "8f", 0.1808, 0.1563, 0.87], ["O", "8f", 0.1806, 0.2023, 0.3642]], "relaxed_in": "r²SCAN+U (U = 3 eV on Cu and 1.7 eV on Mn)", "starting_structure": "a calculated one from the Alexandria database"}, "ground_state": {"method": "r²SCAN+U", "program": "dft", "energy_above_hull_meV_per_atom": 67, "magnetic_order": "antiferromagnetic", "kind_of_order_is_decided_in_this_method": false}, "notes_on_the_results": {"notes": ["By Löwdin's projections, Cu's d orbitals hold 9.21 electrons, and dxy + dx²−y² − (dxz + dyz)/2 − dz² is −0.61, with z along the axis of Vzz. These counts move charge from anions to cations, so they compare only between sites with like neighbours, and to about 0.03 electron. A positive imbalance makes Vzz more positive, but uneven p orbitals, which aren't counted, often outweigh it.", "At Mn, Ru, O1, O2 and O3, a coarser mesh of k-points may change the gradient by up to a quarter, or by 0.04 × 10²¹ V/m² where it is small.", "Where the asymmetry is near 1, Vzz's sign and axis say little.", "The remaining notes are on the crystal's structure and ground state.", "The crystal's relaxation began in space group P-31c with 18 atoms in the primitive cell, and didn't keep that symmetry.", "The magnetic order is undecided, since the lowest states are too close to rank with confidence.", "The electrons with a U may settle in several states, and this is the lowest that a search found in this cell.", "The crystal comes out as a metal with its U, which suits insulators: a U favours moments, and an order of charges or orbitals that would open a gap can be missed.", "The ground state leaves out spin–orbit coupling, which is strong on Ru, and can change or remove the moments, and with them the order and any gap."]}, "run_times": {"this_property": ["r²SCAN+U single point with electric field gradients, 2 runs (36 atoms, spin-polarised): 55 s (144 k-points) and 86 s (270 k-points) on 16 vCPUs (AMD EPYC).", "r²SCAN+U single point (36 atoms, 224 k-points, spin-polarised): 91 s on 16 vCPUs (AMD EPYC).", "Together these used 62 vCPU-minutes."]}}